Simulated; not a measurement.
{"formula": "Ge3N4", "space_group": "Fd-3m", "property": "the gap and the moments in a hybrid functional", "method": {"name": "a hybrid functional, starting from the crystal as relaxed in r²SCAN", "program": "dft", "settings": {"hybrid": "PBE0"}, "run_in": "PBE0", "as_run": ["The DFT code calculated the crystal as relaxed in r²SCAN, with no atom moved, in PBE0, which has 25% exact exchange at every range, with the rest of exchange and correlation from PBE."], "in_general": "Bands and any moments are made self-consistent in the hybrid from the ground state's magnetic order, with atoms held and without spin–orbit coupling. The less a crystal screens, the more exact exchange it needs. In our tests against 125 nonmagnetic solids' measured gaps, HSE06 was mostly nearer where PBE0 gave under 5 eV, which averaged 0.5 too wide. PBE0 was nearer above. Beyond 6.5 eV both fell short. The DFT code gives the levels and the moments, and our own scripts find the band edges among them."}, "notes": ["The DFT code calculated the crystal as relaxed in r²SCAN, with no atom moved, in PBE0, which has 25% exact exchange at every range, with the rest of exchange and correlation from PBE."], "structure": {"origin_choice": 2, "cell": {"a": 8.215}, "sites": [["Ge", "8a", 0.125, 0.125, 0.125], ["Ge", "16d", 0.5, 0.5, 0.5], ["N", "32e", 0.2581, 0.2581, 0.2581]], "relaxed_in": "r²SCAN", "starting_structure": "a calculated one from the Materials Project"}, "values": {"band_gap_by_PBE0_in_eV": 4.16}, "notes_on_the_results": {"notes": ["Band gap (PBE0): 4.16 eV, indirect, from a point near k = (0.56, 0.56, 0) to Γ. The least direct gap is 4.22 eV, at Γ. r²SCAN's own gap is 2.68 eV, and its least direct gap is 2.71 eV. Here k is in the reciprocal axes of the conventional cell."]}, "run_times": {"this_calculation": ["PBE0 single point with band energies (14 atoms, 4×4×4 k-mesh, bands at 1 k-point): 15 s on 16 vCPUs (AMD EPYC)."]}}